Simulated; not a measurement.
{"formula": "V2CS2", "space_group": "P-3m1", "property": "relaxed structure and formation energy", "method": {"name": "r²SCAN+rVV10", "program": "dft", "known_error": "On layered crystals in our tests, it missed measured formation enthalpies by 0.08 eV per atom and volumes by 1.9% on average. Its competing phases and elements may have used any of our builds. Put on one zero, their energies agreed within 0.13 meV per atom in nine of ten, but about one magnetic run in fifty ended in another state."}, "notes": ["A learned potential took the relaxation's first steps, and DFT finished it. No distortion of lower symmetry was looked for, except any that an order of spins or orbitals brings, so the crystal may be unstable against one.", "The hull is built from a list of measured and predicted phases of these elements, in the same method. Most of those were relaxed by a learned potential and then loosely by DFT, which in a few left the potential's cell as it was.", "In our tests the cohesive energies of 22 transition metals missed by 0.4 eV per atom on average, and a compound carries its elements' errors in proportion.", "The states at the Fermi level are averaged over about 0.1 eV.", "The formation energy is relative to bcc V, graphite and orthorhombic S₈."], "values": {"formation_energy_eV_per_atom": -0.886, "energy_above_hull_meV_per_atom": 184, "cohesive_energy_eV_per_atom": 5.63, "band_gap_eV": 0.0, "states_at_fermi_level_per_eV_per_atom": 0.31, "unenhanced_sommerfeld_coefficient_mJ_per_K2_per_mol_of_atoms": 0.72, "density_g_per_cm3": 4.36, "volume_Å3_per_atom": 13.57, "magnetic_order": "none", "dimensions_of_bonding": 2, "is_polar": false, "nearest_neighbours_Å": {"V–C": 2.07, "V–S": 2.35}, "neighbours": {"V": "3 C at 2.07 Å, 3 S at 2.35 Å and 3 V at 2.80 Å [VC₃S₃ octahedron, angles 81 to 95°]", "C": "6 V at 2.07 Å", "S": "3 V at 2.35 Å"}, "lowest_mixture_of_other_formulas": [{"formula": "VS", "space_group": "P6_3/mmc", "share_of_atoms": 0.8, "formation_energy_eV_per_atom": -1.338, "structure_is_from": "the Materials Project"}, {"formula": "C", "share_of_atoms": 0.2}], "energy_above_that_mixture_meV_per_atom": 184}, "structure": {"cell": {"a": 3.052, "c": 8.413}, "sites": [["V", "2d", "1/3", "2/3", 0.1291], ["C", "1a", 0, 0, 0], ["S", "2d", "1/3", "2/3", 0.6854]], "relaxed_in": "r²SCAN+rVV10", "before_relaxation": {"source": "a calculated one from the Alexandria database", "space_group": "P-3m1", "cell": {"a": 3.063, "c": 9.148}, "sites": [["V", "2d", "1/3", "2/3", 0.1192], ["C", "1a", 0, 0, 0], ["S", "2d", "1/3", "2/3", 0.708]]}}, "notes_on_the_results": {"notes": ["Through its 3 C and 3 S, V shares edges with 9 V, and corners with 3 V (V–C–V 180°).", "The strongest bonds, judged by their lengths, form layers, and the shortest contact between those is S–S at 3.58 Å.", "Another structure of this formula, one built by analogy in space group R-3m, lies 3 meV per atom above the crystal, which counts as a tie, and has nearly the same volume.", "No lower state came from starting with parallel or opposed spins."]}, "run_times": {"relaxation_and_ground_state": ["The learned potential PET-OMat, first guess at the structure, which DFT may not use (5 atoms): 13 s on 4 vCPUs (AMD EPYC).", "r²SCAN+rVV10 single point, 7 runs: from 4 s (5 atoms, 144 k-points, spin-polarised) to 10 s (5 atoms, 576 k-points, spin-polarised, light settings) on 4 vCPUs (AMD EPYC), summing to 47 s.", "r²SCAN+rVV10 single point, 2 runs (10 atoms, 288 k-points, spin-polarised, light settings): 7 s each on 16 vCPUs (AMD EPYC).", "r²SCAN+rVV10 relaxation, 2 runs (5 atoms, 576 k-points): 7 s (4 steps) and 9 s (8 steps) on 4 vCPUs (AMD EPYC).", "r²SCAN+rVV10 relaxation (5 atoms, 1,536 k-points, 6 steps): 12 s on 16 vCPUs (AMD EPYC).", "r²SCAN+rVV10 single point with band energies (5 atoms, 845 k-points, bands at 323 k-points): 11 s on 4 vCPUs (AMD EPYC).", "Together these used 13 vCPU-minutes."]}}